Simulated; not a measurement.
{"formula": "Tl6SI4", "space_group": "P4/mnc", "property": "relaxed structure and ground state", "method": {"name": "revPBE+D3", "program": "dft", "in_general": "The crystal is relaxed with density functional theory in a plane-wave PAW code, using revPBE+D3, with spin. That is revPBE, a GGA functional, with the D3(BJ) correction for dispersion forces. DFT starts from a learned potential's guess (PET-MAD or PET-OMat) where that lies near the starting structure, and from the starting structure too where the guess goes far. A few collinear magnetic orders are tried wherever a moment survives, and the relaxation keeps the starting symmetry unless such an order lowers it. All this is at 0 K, for perfectly ordered crystals, without zero-point energy, spin–orbit coupling or a Hubbard U.", "caveats": ["Spin–orbit coupling, which is left out, may narrow this gap. In our tests on 202 insulators with thallium, pooled over methods from PBE and r²SCAN to hybrids and G₀W₀, it took 0.15 eV off the gap in the median, and up to 1.0."]}, "structure": {"cell": {"a": 9.185, "c": 9.654}, "sites": [["Tl", "4e", 0, 0, 0.3013], ["Tl", "8h", 0.109, 0.3109, 0], ["S", "2a", 0, 0, 0], ["I", "8g", 0.162, 0.662, 0.25]], "relaxed_in": "revPBE+D3", "starting_structure": "a measured one from the Crystallography Open Database", "before_relaxation": {"space_group": "P4/mnc", "cell": {"a": 9.176, "c": 9.588}, "sites": [["Tl", "4e", 0, 0, 0.2984], ["Tl", "8h", 0.1076, 0.3101, 0], ["S", "2a", 0, 0, 0], ["I", "8g", 0.1623, 0.6623, 0.25]]}}, "values": {"volume_Å3_per_atom": 37.02, "density_g_per_cm3": 7.2, "formation_energy_eV_per_atom": -0.582, "band_gap_eV": 1.64, "least_direct_gap_eV": 1.64, "magnetic_order": "none"}, "measured": ["Measured at an unlisted temperature: a = 9.176 Å and c = 9.588 Å (Nguyen et al., Chemistry of Materials, 2013; COD 4001792). The relaxed volume is 0.9% larger. In the measured cell, the relaxed fractional coordinates put every atom within 0.03 Å of its measured place."], "notes_on_the_results": {"notes": ["Relaxed Tl₆SI₄: space group P4/mnc, 22 atoms in the primitive cell, 37.02 Å³ per atom, 7.20 g/cm³", "Neighbours: Tl1 has 1 S at 2.91 Å and 4 I at 3.48 Å. Tl2 has 1 S at 3.03 Å, 6 I (4 at 3.48 and 2 at 4.06 Å) and 1 Tl at 4.01 Å. S has 6 Tl (2 at 2.91 and 4 at 3.03 Å). I has 8 Tl (6 at 3.48 and 2 at 4.06 Å). The shortest Tl–Tl distance is 3.84 Å.", "Formation energy: −0.582 eV per atom, from hcp Tl (space group P6_3/mmc), orthorhombic S₈ (space group Fddd) and solid I₂ (space group Cmce).", "Magnetism: no moments survive from a start with parallel spins.", "Band gap (revPBE+D3): 1.64 eV, direct, at Γ. Spin–orbit coupling, which is left out, may narrow this gap. In our tests on 202 insulators with thallium, pooled over methods from PBE and r²SCAN to hybrids and G₀W₀, it took 0.15 eV off the gap in the median, and up to 1.0."]}, "run_times": {"this_calculation": ["revPBE+D3 single point (22 atoms, 3×3×3 k-mesh, spin-polarised): 22 s on 4 vCPUs (AMD EPYC).", "revPBE+D3 relaxation, 2 runs (22 atoms): 12 s (3×3×3 k-mesh, 6 steps) and 13 s (54 k-points, 3 steps) on 16 vCPUs.", "revPBE+D3 single point with band energies (22 atoms, 3×3×3 k-mesh, bands at 52 k-points): 23 s on 16 vCPUs (Intel Xeon).", "revPBE+D3 single point with band energies (22 atoms, 3×3×3 k-mesh, bands at 5 k-points): 10 s on 4 vCPUs (AMD EPYC).", "s-dftd3, D3 dispersion energies at several volumes (22 atoms): 1 s on 4 vCPUs (AMD EPYC).", "Together these used 15 vCPU-minutes."]}}